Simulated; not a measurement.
{"formula": "La4SiPSe2", "space_group": "P2/m", "property": "electric field gradients and quadrupole couplings", "method": {"name": "r²SCAN+rVV10", "program": "dft", "known_error": "In our tests on 74 crystals, 83 quadrupole couplings of various elements lay typically 10% from the measured ones, and within 25% four times in five, though small ones can be far off."}, "notes": ["The gradients are for atoms at rest. Vzz is the tensor's principal value of largest size. A coupling is the size of eQVzz/h, for the isotope's tabulated quadrupole moment Q (Stone, IAEA, INDC(NDS)-0833, 2021). A site's number counts its element's sites in the structure's order."], "caution": "Some of these results are doubtful; see the notes after them.", "values": {"sites": {"La1": {"Vzz_1e21_V_per_m2": -2.08, "asymmetry": 0.17, "Vzz_axis": "along its bonds to Se and Si", "isotope": "139La", "quadrupole_coupling_size_MHz": 10.4, "highest_NQR_line_MHz": 2.21}, "La2": {"Vzz_1e21_V_per_m2": 2.2, "asymmetry": 0.41, "Vzz_axis": "along its bonds to P and Se", "isotope": "139La", "quadrupole_coupling_size_MHz": 11.0, "highest_NQR_line_MHz": 2.31}, "Si": {"Vzz_1e21_V_per_m2": 0.29, "asymmetry": 0.25}, "P": {"Vzz_1e21_V_per_m2": 0.61, "asymmetry": 0.55}, "Se1": {"Vzz_1e21_V_per_m2": -1.92, "asymmetry": 0.23}, "Se2": {"Vzz_1e21_V_per_m2": -1.71, "asymmetry": 0.27}}}, "structure": {"cell": {"a": 7.485, "b": 4.323, "c": 7.532, "beta": 109.4}, "sites": [["La", "2m", 0.2551, 0, 0.7647], ["La", "2n", 0.2471, 0.5, 0.2384], ["Si", "1a", 0, 0, 0], ["P", "1e", 0.5, 0.5, 0], ["Se", "1f", 0, 0.5, 0.5], ["Se", "1g", 0.5, 0, 0.5]], "relaxed_in": "r²SCAN+rVV10", "starting_structure": "a calculated one from the Alexandria database"}, "ground_state": {"method": "r²SCAN+rVV10", "program": "dft", "energy_above_hull_meV_per_atom": 11, "magnetic_order": "none"}, "notes_on_the_results": {"notes": ["At Si, P, Se1 and Se2, a coarser mesh of k-points may change the gradient by up to a quarter, or by 0.04 × 10²¹ V/m² where it is small."]}, "run_times": {"this_property": ["r²SCAN+rVV10 single point with electric field gradients, 2 runs (8 atoms): 19 s (864 k-points) and 31 s (1,760 k-points) on 16 vCPUs (AMD EPYC)."]}}